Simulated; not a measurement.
{"formula": "K2(H3PO4)(SeO4)", "space_group": "Pc", "property": "Bader charges", "method": {"name": "r²SCAN, with Bader's analysis of the density", "program": "our DFT code", "known_error": "In our tests on over 100 crystals, our DFT code's and VASP's mean charges of an element differed by 0.01 e in the median, and by about 0.3 e at most, in perchlorates, where our DFT code's match a calculation with all the electrons."}, "notes": ["Sites are numbered by element in the order of the structure's list, and are given only where an element's atoms differ by 0.05 e or more.", "A Bader charge is not an oxidation state: in a salt it's usually smaller, and in an alloy it also counts how the atoms share the space.", "Our own script averages the atoms' charges, and gives any maximum of the density on a bond between two like atoms of a non-metal or metalloid to those atoms.", "The remaining notes are on the crystal's structure and ground state.", "The gap in r²SCAN is typically 20 to 30% too narrow, by our tests."], "structure": {"cell": {"a": 7.17, "b": 7.513, "c": 9.442, "beta": 128.23}, "sites": [["K", "2a", 0, 0.0462, 0], ["K", "2a", 0.2054, 0.4441, 0.4131], ["H", "2a", 0.4757, 0.2536, 0.8098], ["H", "2a", 0.5701, 0.2368, 0.1742], ["H", "2a", 0.7108, 0.1789, 0.6029], ["P", "2a", 0.4493, 0.0386, 0.9581], ["Se", "2a", 0.7426, 0.4554, 0.4493], ["O", "2a", 0.2517, 0.0908, 0.377], ["O", "2a", 0.4214, 0.2006, 0.0481], ["O", "2a", 0.4572, 0.1189, 0.8078], ["O", "2a", 0.4788, 0.456, 0.7952], ["O", "2a", 0.7008, 0.0415, 0.6066], ["O", "2a", 0.7439, 0.3733, 0.613], ["O", "2a", 0.7879, 0.2885, 0.359], ["O", "2a", 0.9542, 0.3981, 0.0343]], "relaxed_in": "r²SCAN", "starting_structure": "a calculated one from the Materials Project"}, "values": {"mean_charges_e": {"K": 0.9, "H": 0.67, "P": 3.87, "Se": 2.95, "O": -1.33}, "charges_of_unlike_sites_e": {"O1": -1.56, "O2": -1.5, "O3": -1.49, "O4": -1.15, "O5": -1.49, "O6": -1.15, "O7": -1.15, "O8": -1.13}, "mean_basin_volumes_Å3": {"K": 19.9, "H": 1.3, "P": 2.9, "Se": 8.5, "O": 17.9}}, "ground_state": {"method": "r²SCAN", "program": "our DFT code", "energy_above_hull_meV_per_atom": 0, "magnetic_order": "none"}, "run_times": {"this_property": ["Our DFT code, r²SCAN single point with Bader charges (30 atoms, 90 k-points): 14 s on 16 vCPUs (AMD EPYC)."]}}